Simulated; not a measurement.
{"material": "amorphous W₅₆N₃₉Mo₅", "nominal_atomic_percent": {"Mo": 5.0, "N": 39.0, "W": 56.0}, "how_its_cells_were_made": "The learned potential PET-MAD-S 1.6 cooled 6 melts of about 100 atoms (starting temperature 3900 to 4400 K) at 87 to 96 K/ps, with its pressure corrected to DFT's, to 45% of their starting temperature, and then to 300 K in a few ps. VASP, in r²SCAN at one k-point, without spin, then relaxed each glass's atoms and volume at 0 K. Springs keep nitrogen atoms from pairing while a cell is hot, so a real melt might lose that nitrogen as gas. So fast a quench leaves more disorder than a real glass has, and the composition may really crystallise or unmix.", "cell": "Number 2 of 6. One cell's values scatter about the glass's.", "atoms_in_the_cell": {"Mo": 5, "N": 40, "W": 57}, "structure": {"method": "A learned potential's quench, relaxed in r²SCAN by VASP.", "cubic_cell_side_angstrom": 10.938, "positions_angstrom": {"Mo": [[1.94, 0.45, 4.94], [10.57, 6.94, 5.62], [3.17, 2.76, 4.17], [2.77, 8.01, 0.17], [0.57, 2.15, 8.64]], "N": [[10.46, 9.68, 0.36], [2.41, 3.2, 9.13], [0.46, 4.67, 3.58], [5.14, 3.46, 9.05], [3.21, 9.61, 4.44], [6.13, 7.5, 1.06], [0.03, 3.55, 7.13], [3.71, 7.72, 9.14], [2.67, 5.98, 2.73], [3.88, 7.3, 6.09], [4.37, 4.22, 1.76], [3.39, 5.98, 0.13], [9.7, 6.28, 2.25], [7.27, 0.92, 4.89], [5.89, 9.04, 6.78], [2.11, 5.57, 8.06], [6.64, 7.0, 8.84], [10.87, 8.49, 3.69], [4.38, 0.27, 7.66], [10.42, 0.97, 2.57], [7.49, 4.58, 4.8], [7.39, 10.09, 1.64], [8.51, 10.46, 9.44], [3.42, 4.08, 5.78], [8.44, 2.01, 1.07], [3.74, 9.24, 1.69], [1.07, 7.7, 1.37], [4.68, 7.12, 3.64], [1.57, 6.53, 5.09], [10.92, 1.34, 10.54], [0.77, 4.17, 0.8], [0.26, 8.99, 8.95], [2.56, 9.25, 7.41], [6.96, 8.34, 4.01], [7.99, 4.33, 2.15], [8.7, 7.42, 0.03], [1.75, 1.21, 6.95], [9.57, 2.78, 4.77], [5.57, 9.38, 9.68], [5.05, 0.85, 0.08]], "W": [[5.36, 4.15, 10.91], [10.7, 1.76, 6.24], [10.29, 9.9, 2.35], [10.38, 2.6, 1.29], [6.96, 10.33, 3.56], [6.6, 2.35, 8.14], [4.19, 10.78, 3.12], [5.65, 1.83, 4.14], [0.01, 5.41, 7.86], [6.3, 0.1, 6.58], [5.13, 6.87, 10.26], [8.86, 0.2, 7.49], [1.96, 5.04, 10.07], [7.76, 6.3, 1.47], [5.53, 4.16, 5.69], [1.8, 7.55, 8.52], [9.02, 3.5, 8.11], [0.03, 7.69, 10.5], [7.8, 2.73, 5.77], [9.84, 8.18, 7.7], [6.7, 1.15, 1.4], [3.87, 1.79, 6.55], [4.0, 1.78, 9.38], [9.23, 0.74, 4.24], [9.3, 4.91, 3.66], [8.4, 5.74, 6.34], [3.74, 9.77, 8.9], [3.66, 4.2, 7.78], [8.52, 9.3, 0.2], [0.71, 6.59, 3.07], [10.44, 9.71, 5.33], [4.17, 2.21, 1.53], [2.28, 8.42, 5.67], [7.29, 8.92, 8.49], [1.88, 9.14, 2.68], [0.37, 2.76, 3.75], [0.89, 10.39, 7.55], [6.14, 4.01, 2.77], [2.21, 4.13, 2.22], [8.91, 1.67, 9.97], [1.79, 2.38, 10.92], [3.17, 10.85, 0.43], [6.45, 6.33, 4.27], [8.66, 6.32, 9.27], [5.58, 9.48, 0.78], [8.87, 7.75, 3.52], [7.83, 3.82, 0.18], [6.56, 0.27, 9.64], [5.13, 8.67, 4.87], [1.61, 0.93, 2.42], [3.36, 5.8, 4.61], [7.9, 8.68, 5.92], [10.3, 4.59, 10.28], [0.94, 10.57, 10.21], [6.36, 4.99, 8.44], [5.66, 6.94, 6.92], [4.55, 6.23, 1.8]]}}, "density": {"method": "The volume that VASP's r²SCAN gave after the learned potential's quench.", "known_error": "Against 31 measured amorphous metals it was 3% high on average, and its root-mean-square error in a change was 9%.", "g_per_cm3": 14.6}, "resistivity": {"method": "Calculated by the Kubo–Greenwood formula, in r²SCAN without spin, by our plane-wave PAW DFT code, at 500 eV on a shifted 3×3×3 mesh. The formula's delta function is broadened to a half-width of 0.1 eV at 1/e of its height. The conductivity is averaged over the axes. The structure is VASP's relaxed one, with no thermal motion, so the temperature enters only by the Fermi function. Spin–orbit coupling, localisation beyond the cell, and a real sample's impurities, voids and surfaces are left out.", "known_error": "It narrowly missed our bar on 93 measured amorphous metals with under 40% of Mn, Fe and Co. It was about 10% low on average, and the root-mean-square error of the logarithm was 26% (32% among films), against 53% for one constant. By a split made afterwards, the 71 that are based on transition metals give 21% against 28%, with 83% of clearly different pairs in the right order, where our bar is 85%. All ten that measure over 300 µΩ cm came out at 0.4 to 0.7 of that. Only one of the 93 held nitrogen, and none was a boride or phosphide of an early transition metal.", "cautions": ["Some of these results are doubtful; see the notes after them."], "at_300_k_microohm_cm": 247.0, "at_other_broadenings_microohm_cm": {"0.05 eV": 266.0, "0.2 eV": 223.0, "0.4 eV": 207.0}, "notes_on_the_results": {"cautions": ["In this cell, the program found no broadening at which the conductivity is level at 300 K.", "The ten checked alloys that were calculated at over 200 µΩ cm came out at 0.5 to 1.4 of their measured values, and mostly too low."]}}, "density_of_states": {"method": "Our sums over the same levels, in r²SCAN without spin, by our plane-wave PAW DFT code, each broadened by exp(−x²/s²) with s = 0.15 eV, and counting both spins.", "known_error": "It wasn't checked against measurements. A measured Sommerfeld coefficient is larger than the bare one, by the electrons' coupling to vibrations and spins.", "at_the_fermi_level_per_ev_and_atom": 0.41}, "run_times": ["r²SCAN ground state and Kubo–Greenwood sums in our DFT code (102 atoms): 191 s on 16 vCPUs (AMD EPYC)."]}